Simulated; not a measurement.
{"material": "amorphous Tb₂Ti₂O₇ on GaN", "family": "amorphous insulators on GaN and silicon carbide", "design": {"channel": "GaN", "host": "Tb", "guest": "Ti", "share": 0.5, "nitrogen": 0}, "what": "one cell of amorphous Tb₂Ti₂O₇", "formula": "Tb18Ti18O63", "method": "Quenched from the melt with the learned potential PET-MAD, which also gave the vibrations, and relaxed with its cell in r²SCAN (our DFT code). The gap with vibrations is from one snapshot, so its difference from the gap at rest is noisy. A gap is at Γ. It passes over one filled level for every 20 anions, and up to as many empty ones that are spread over fewer than ten atoms. The optical permittivity is from r²SCAN in VASP.", "check_against_measurements": {"summary": "Barriers for holes were compared with 18 photoemission values from three groups, mostly of simple oxides on GaN. A change of insulator within one group's values was 0.63 eV off, against 1.03 eV for predicting no change, but among the metal oxides alone it was hardly better than predicting no change. Barriers for electrons failed the same check (1.6 eV off, no better than no change), and oxynitrides, the interface's own dipole and the other properties are unchecked.", "properties": {"barrier for holes": {"bar": "missed, with an error in a change of 0.63 eV, where 0.5 was allowed and predicting no change gives 1.03", "least_change_taken_as_resolved": "0.65 eV"}}, "failed": {"barrier for electrons": "an error in a change of 1.63 eV, against a bar of 0.50 and 1.60 for predicting no change"}}, "known_limit": "Against 12 measured cases on GaN and SiC, ten of this method's conduction edges were within about 0.8 eV, as often high as low. MgO's was about 3 eV too low, and that of an oxide of Al and Ti 1.5 eV too high. So a change in the barrier for electrons between insulators was no better than predicting none. Where our DFT code holds a lanthanide's 4f shell in the core, it uses pslibrary's PAW files with an added f projector. That projector was set by agreement with VASP, so a repeat in VASP isn't wholly independent.", "caveats": ["The learned potential treated Tb as Y. DFT has Tb with its 4f shell in the core, so the edges leave out any 4f levels.", "By our own rule, a cell is partly crystallised if its cations' strongest Bragg peak is over half a perfect crystal's. Glassy ones have 0.15 to 0.4 of it, and some lie between.", "The hybrid's gaps of these glasses can miss those of real films by about 2 eV either way. Silica's is 9.9 eV against a measured 8.9 (Afanas'ev and Stesmans, 2000), and MgO's barriers on GaN are 2.3 eV for holes and 0.1 for electrons, against a measured 1.2 and 2.8 (Supardan and colleagues, 2019)."], "quench_ps": 13.8, "partly_crystallised": false, "density_g_cm3": 5.835, "optical_permittivity_zz": 4.164, "gap_ev": {"r2scan": 3.58, "hse06": 4.789, "dielectric_dependent_pbe0": 5.463, "dielectric_dependent_pbe0_with_vibrations": 5.316}, "cations": {"Tb": {"anions_around": 7.111, "median_bond_angstrom": 2.347}, "Ti": {"anions_around": 5.056, "median_bond_angstrom": 1.902}}, "largest_force_left_ev_angstrom": 0.034, "structure_from_learned_potential": {"lattice_angstrom": [[11.007, 0.0, 0.0], [0.0, 11.007, 0.0], [0.0, 0.0, 11.007]], "sites_fractional": [["Tb", 0.0484, 0.6409, 0.5298], ["Tb", 0.354, 0.0093, 0.4373], ["Tb", 0.5083, 0.5823, 0.8249], ["Ti", 0.7914, 0.6282, 0.763], ["Ti", 0.7467, 0.656, 0.4864], ["O", 0.4151, 0.4957, 0.0073], ["O", 0.1702, 0.1191, 0.4581], ["Tb", 0.6872, 0.0249, 0.0994], ["O", 0.5709, 0.393, 0.8244], ["O", 0.5446, 0.0251, 0.5006], ["O", 0.8876, 0.0407, 0.858], ["O", 0.8041, 0.2335, 0.707], ["O", 0.1147, 0.4538, 0.6157], ["Tb", 0.9215, 0.8825, 0.7288], ["O", 0.377, 0.9352, 0.835], ["O", 0.8779, 0.6895, 0.6352], ["O", 0.921, 0.4155, 0.2557], ["O", 0.7388, 0.4172, 0.0921], ["Ti", 0.3512, 0.1046, 0.1482], ["O", 0.6709, 0.2081, 0.2022], ["Ti", 0.4478, 0.8956, 0.9749], ["O", 0.9327, 0.6149, 0.0123], ["Tb", 0.5523, 0.3286, 0.031], ["O", 0.1722, 0.4215, 0.8482], ["Ti", 0.4293, 0.3265, 0.7322], ["O", 0.8836, 0.0465, 0.1165], ["Ti", 0.0914, 0.9619, 0.5148], ["Ti", 0.0566, 0.7234, 0.968], ["O", 0.1011, 0.1789, 0.8638], ["O", 0.2804, 0.2529, 0.6477], ["O", 0.6947, 0.9912, 0.7115], ["O", 0.6951, 0.8154, 0.5318], ["O", 0.1801, 0.6553, 0.0463], ["O", 0.3675, 0.2712, 0.1344], ["O", 0.0353, 0.8372, 0.108], ["Ti", 0.6922, 0.7654, 0.9806], ["Ti", 0.6175, 0.1293, 0.3513], ["O", 0.0783, 0.8234, 0.6096], ["O", 0.1059, 0.6107, 0.3368], ["O", 0.2545, 0.0846, 0.0129], ["Ti", 0.3711, 0.4559, 0.2326], ["O", 0.3834, 0.2436, 0.8738], ["O", 0.2433, 0.6508, 0.5954], ["O", 0.6831, 0.1741, 0.9523], ["Tb", 0.4068, 0.6555, 0.4667], ["Tb", 0.0008, 0.3306, 0.7803], ["Ti", 0.7496, 0.1108, 0.8134], ["O", 0.3302, 0.8309, 0.0744], ["Tb", 0.6874, 0.3855, 0.6439], ["O", 0.4837, 0.0244, 0.0825], ["O", 0.1346, 0.3289, 0.3712], ["Tb", 0.2114, 0.3039, 0.0039], ["O", 0.9401, 0.0025, 0.5668], ["O", 0.8592, 0.7065, 0.3793], ["O", 0.5307, 0.2706, 0.624], ["O", 0.7473, 0.8159, 0.1226], ["O", 0.4578, 0.1171, 0.3029], ["Ti", 0.1088, 0.1666, 0.3016], ["Ti", 0.8387, 0.4845, 0.979], ["Ti", 0.5882, 0.9053, 0.6059], ["O", 0.0904, 0.6497, 0.7999], ["O", 0.2427, 0.9837, 0.6189], ["O", 0.0227, 0.2424, 0.599], ["O", 0.8116, 0.776, 0.8534], ["O", 0.6985, 0.5964, 0.9223], ["Tb", 0.2028, 0.7867, 0.2339], ["Ti", 0.1621, 0.303, 0.5443], ["Tb", 0.704, 0.4345, 0.3142], ["O", 0.9515, 0.1488, 0.3335], ["O", 0.6543, 0.5976, 0.6773], ["O", 0.4589, 0.7979, 0.6256], ["O", 0.6259, 0.9131, 0.938], ["O", 0.0825, 0.2088, 0.1393], ["O", 0.0663, 0.8895, 0.3682], ["O", 0.1962, 0.4393, 0.1603], ["O", 0.7948, 0.4861, 0.5004], ["O", 0.9396, 0.3503, 0.976], ["O", 0.3826, 0.4842, 0.6979], ["Tb", 0.0465, 0.0262, 0.0017], ["Tb", 0.8758, 0.2494, 0.1417], ["Tb", 0.8862, 0.8746, 0.2627], ["Ti", 0.2164, 0.5454, 0.7507], ["O", 0.3214, 0.6585, 0.8471], ["O", 0.3515, 0.4703, 0.3885], ["O", 0.6084, 0.6038, 0.4064], ["O", 0.8486, 0.4738, 0.7932], ["O", 0.0826, 0.8743, 0.8679], ["O", 0.5118, 0.7269, 0.9798], ["Tb", 0.8628, 0.1707, 0.5116], ["Tb", 0.2552, 0.8091, 0.7196], ["O", 0.6966, 0.2586, 0.4383], ["Tb", 0.2675, 0.1017, 0.793], ["O", 0.3598, 0.6289, 0.2067], ["Ti", 0.3526, 0.6487, 0.0379], ["Ti", 0.0796, 0.4614, 0.2724], ["O", 0.5319, 0.4242, 0.2177], ["O", 0.3292, 0.8204, 0.3861], ["O", 0.2327, 0.04, 0.2518], ["O", 0.7176, 0.0039, 0.3152]]}, "structure_after_r2scan": {"lattice_angstrom": [[11.067, -0.213, -0.144], [-0.213, 11.163, -0.196], [-0.144, -0.196, 10.905]], "sites_fractional": [["Tb", 0.0501, 0.6266, 0.5357], ["Tb", 0.3567, 0.0152, 0.4377], ["Tb", 0.5098, 0.574, 0.8326], ["Ti", 0.787, 0.6228, 0.7691], ["Ti", 0.7409, 0.678, 0.4928], ["O", 0.4135, 0.4982, 0.0116], ["O", 0.1768, 0.1217, 0.4619], ["Tb", 0.684, 0.0257, 0.1086], ["O", 0.5707, 0.3848, 0.8235], ["O", 0.5555, 0.0228, 0.4926], ["O", 0.875, 0.0287, 0.8386], ["O", 0.7997, 0.2274, 0.701], ["O", 0.1125, 0.445, 0.6177], ["Tb", 0.9148, 0.8669, 0.7131], ["O", 0.3698, 0.9318, 0.8421], ["O", 0.8809, 0.6683, 0.6413], ["O", 0.9265, 0.4, 0.2603], ["O", 0.7447, 0.4114, 0.0855], ["Ti", 0.3529, 0.1089, 0.1415], ["O", 0.678, 0.2144, 0.2117], ["Ti", 0.4526, 0.8952, 0.9746], ["O", 0.9382, 0.6135, 0.0024], ["Tb", 0.5513, 0.3208, 0.0258], ["O", 0.1694, 0.4237, 0.8527], ["Ti", 0.4254, 0.3218, 0.7305], ["O", 0.8787, 0.0443, 0.1067], ["Ti", 0.0987, 0.9542, 0.5152], ["Ti", 0.059, 0.7255, 0.9612], ["O", 0.0942, 0.1777, 0.8583], ["O", 0.2702, 0.247, 0.6577], ["O", 0.6253, 0.0268, 0.7347], ["O", 0.7276, 0.8363, 0.5967], ["O", 0.184, 0.6655, 0.0435], ["O", 0.3684, 0.2731, 0.1365], ["O", 0.0362, 0.8408, 0.1006], ["Ti", 0.6946, 0.7649, 0.9858], ["Ti", 0.6188, 0.1303, 0.3606], ["O", 0.0779, 0.8142, 0.6009], ["O", 0.1058, 0.6008, 0.3399], ["O", 0.2442, 0.0865, 0.0113], ["Ti", 0.3801, 0.4611, 0.2261], ["O", 0.3845, 0.2429, 0.8779], ["O", 0.2463, 0.6432, 0.5958], ["O", 0.7054, 0.1793, 0.9653], ["Tb", 0.3993, 0.6688, 0.4556], ["Tb", 0.9983, 0.3288, 0.7731], ["Ti", 0.7449, 0.1151, 0.8146], ["O", 0.3446, 0.8355, 0.0839], ["Tb", 0.6837, 0.3795, 0.6333], ["O", 0.4833, 0.0455, 0.0593], ["O", 0.1415, 0.3218, 0.3704], ["Tb", 0.2071, 0.3025, 0.0036], ["O", 0.9516, 0.9957, 0.5672], ["O", 0.8521, 0.7341, 0.3903], ["O", 0.5145, 0.2753, 0.6082], ["O", 0.7468, 0.8206, 0.1313], ["O", 0.4658, 0.1099, 0.2945], ["Ti", 0.1135, 0.1569, 0.2986], ["Ti", 0.8406, 0.4815, 0.9733], ["Ti", 0.5873, 0.9128, 0.6126], ["O", 0.0982, 0.6491, 0.7942], ["O", 0.2448, 0.979, 0.6184], ["O", 0.0137, 0.2398, 0.586], ["O", 0.8108, 0.7736, 0.8578], ["O", 0.7008, 0.5938, 0.9307], ["Tb", 0.2001, 0.7863, 0.2275], ["Ti", 0.1601, 0.2909, 0.543], ["Tb", 0.7167, 0.4127, 0.3029], ["O", 0.9622, 0.1137, 0.3325], ["O", 0.6484, 0.5933, 0.6836], ["O", 0.4558, 0.8125, 0.6218], ["O", 0.6283, 0.9086, 0.9451], ["O", 0.0789, 0.2075, 0.1392], ["O", 0.0777, 0.8893, 0.3616], ["O", 0.1995, 0.4399, 0.1598], ["O", 0.7582, 0.5039, 0.4828], ["O", 0.9453, 0.3552, 0.9713], ["O", 0.3768, 0.4744, 0.706], ["Tb", 0.0372, 0.0228, 0.9902], ["Tb", 0.8754, 0.2468, 0.1216], ["Tb", 0.894, 0.8921, 0.2658], ["Ti", 0.2187, 0.539, 0.7521], ["O", 0.3267, 0.6566, 0.8492], ["O", 0.3638, 0.4733, 0.3829], ["O", 0.5945, 0.6805, 0.4251], ["O", 0.8396, 0.466, 0.7904], ["O", 0.0819, 0.8712, 0.8598], ["O", 0.5148, 0.7251, 0.985], ["Tb", 0.8588, 0.1461, 0.5032], ["Tb", 0.2512, 0.8032, 0.7222], ["O", 0.702, 0.2598, 0.4487], ["Tb", 0.2639, 0.0965, 0.798], ["O", 0.3609, 0.6328, 0.2112], ["Ti", 0.3572, 0.6518, 0.0396], ["Ti", 0.0873, 0.4504, 0.275], ["O", 0.5408, 0.4315, 0.2123], ["O", 0.3243, 0.8315, 0.3837], ["O", 0.2371, 0.0471, 0.2501], ["O", 0.7306, 0.0186, 0.3276]]}, "run_times": ["r²SCAN and HSE06 on the channel's crystal in our DFT code (4 atoms): 11 s on 16 vCPUs (Intel Xeon).", "melt, quench and vibrations of the glass with PET-MAD, 6 runs (99 atoms): 1,045 to 2,031 s each on 4 vCPUs (AMD EPYC, Intel Xeon).", "r²SCAN relaxation of the glass in our DFT code, 6 runs (99 atoms): 206 to 1,854 s each on 16 vCPUs (Intel Xeon).", "levels of the glass in our DFT code, once with HSE06 and twice with dielectric-dependent PBE0, 6 runs (99 atoms): 380 to 604 s each on 16 vCPUs (Intel Xeon).", "melt and quench of the insulator on the channel with PET-MAD, 10 runs (287 atoms): 563 to 1,709 s each on 16 vCPUs (AMD EPYC, Intel Xeon).", "r²SCAN relaxation of the stack in our DFT code, 10 runs (377 atoms): 482 to 1,513 s each on 16 vCPUs (Intel Xeon)."]}